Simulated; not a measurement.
{"formula": "C18H15ClN2", "space_group": "P-1", "property": "effective masses", "method": {"name": "r²SCAN+rVV10 without spin–orbit coupling or phonons, as the bare bands' conductivity masses, averaged over each edge's carriers at 300 K", "program": "The DFT code and BoltzTraP2 26.3.1"}, "notes": ["A carrier's mass is the harmonic mean over directions.", "The distance to the next band is the least at one k-point, among the states within 0.1 eV of the edge.", "Values are capped at 50 mₑ. A heavier mass is only rough, and the interpolation's noise can make it far too light.", "Coordinates of k are in the reciprocal axes of the conventional cell.", "The remaining notes are on the crystal's structure and ground state.", "In a crystal of molecules, the gap in r²SCAN+rVV10 was typically 35 to 45% narrower than by G₀W₀ in our tests."], "structure": {"cell": {"a": 7.3, "b": 9.304, "c": 11.226, "alpha": 79.07, "beta": 75.08, "gamma": 76.96}, "sites": [["C", "2i", 0.0798, 0.2923, 0.4575], ["C", "2i", 0.1018, 0.1679, 0.5465], ["C", "2i", 0.2375, 0.8905, 0.6926], ["C", "2i", 0.2381, 0.7677, 0.795], ["C", "2i", 0.2128, 0.3822, 0.8315], ["C", "2i", 0.2263, 0.5207, 0.8593], ["C", "2i", 0.2567, 0.7875, 0.9126], ["C", "2i", 0.2202, 0.3809, 0.4196], ["C", "2i", 0.2605, 0.67, 0.0069], ["C", "2i", 0.2241, 0.2572, 0.9182], ["C", "2i", 0.2481, 0.529, 0.9806], ["C", "2i", 0.2615, 0.1309, 0.6015], ["C", "2i", 0.2756, 0.6901, 0.1325], ["C", "2i", 0.2575, 0.3983, 0.0676], ["C", "2i", 0.2476, 0.2631, 0.0383], ["C", "2i", 0.2647, 0.1241, 0.1304], ["C", "2i", 0.3823, 0.3451, 0.4703], ["C", "2i", 0.4003, 0.2226, 0.5614], ["H", "2i", 0.0083, 0.9005, 0.4212], ["H", "2i", 0.0468, 0.6787, 0.5822], ["H", "2i", 0.1416, 0.6764, 0.2013], ["H", "2i", 0.1522, 0.0615, 0.1353], ["H", "2i", 0.2051, 0.8667, 0.6091], ["H", "2i", 0.1958, 0.3785, 0.7391], ["H", "2i", 0.2026, 0.4801, 0.3523], ["H", "2i", 0.2683, 0.8969, 0.9265], ["H", "2i", 0.2165, 0.1517, 0.8934], ["H", "2i", 0.3024, 0.8009, 0.1314], ["H", "2i", 0.2745, 0.403, 0.1598], ["H", "2i", 0.2545, 0.1485, 0.2234], ["H", "2i", 0.3927, 0.609, 0.1644], ["H", "2i", 0.4038, 0.05, 0.1037], ["H", "2i", 0.495, 0.411, 0.4392], ["N", "2i", 0.2199, 0.6395, 0.7685], ["N", "2i", 0.2771, 0.0153, 0.6992], ["Cl", "2i", 0.4006, 0.8179, 0.3725]], "relaxed_in": "r²SCAN+rVV10", "starting_structure": "a measured one from the Crystallography Open Database"}, "values": {"electron_mass_mₑ": 11, "electron_masses_by_direction_mₑ": {"at 12° from [11−1]": 4.0, "at 17° from the normal to the bc plane": 38, "at 5° from [011]": "over 50"}, "electron_density_of_states_mass_mₑ": 10, "effective_density_of_conduction_states_at_300_K_per_cm3": 8e+20, "conduction_bottom_at": "near k = (0.32, −0.19, 0.21)", "distance_to_the_next_conduction_band_eV": 0.09, "hole_mass_mₑ": 4.8, "hole_masses_by_direction_mₑ": {"at 17° from [01−1]": 2.0, "at 13° from [1−1−1]": 9.6, "at 22° from [110]": 40}, "hole_density_of_states_mass_mₑ": 5.4, "effective_density_of_valence_states_at_300_K_per_cm3": 3.2e+20, "valence_top_at": "zone-boundary point k = (0.5, 0, 0)", "distance_to_the_next_valence_band_eV": 0.02}, "ground_state": {"method": "r²SCAN+rVV10", "program": "dft", "energy_above_hull_meV_per_atom": 214, "magnetic_order": "none"}, "notes_on_the_results": {"notes": ["Electrons, whose edge lies at a point near k = (0.32, −0.19, 0.21): 4.05 mₑ at 12° from [11−1], 38.2 at 17° from the normal to the bc plane and 100 at 5° from [011], with a harmonic mean of 10.6. Their density-of-states mass, with all bands and valleys, is 10.1 mₑ. At the edge's own wavevector, the next band lies 0.30 eV higher. Among the states within 0.1 eV of the edge, that vertical distance falls to about 0.09 eV.", "The remaining notes are on the crystal's structure and ground state.", "Its volume ends 7% smaller than in the measured structure from which it began. The calculation leaves out thermal and zero-point expansion."], "on_the_method": {"known_error": "We have no test on crystals of molecules or on bands as narrow as its electrons' and holes', whose masses depend strongly on the functional, and whose real carriers often hop as small polarons."}}, "run_times": {"this_property": ["r²SCAN+rVV10 single point with band energies, 6 runs (72 atoms, 18 k-points): from 12 s (bands at 1 k-point) to 2.5 min (bands at 320 k-points) on 16 vCPUs (Intel Xeon), summing to 7.9 min.", "BoltzTraP2, band interpolation and Boltzmann transport (72 atoms, 6 bands, 574 irreducible k-points): 4 s on 4 vCPUs (Intel Xeon).", "Together these used 2.1 vCPU-hours."]}}